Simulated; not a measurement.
{"formula": "YSc3O6", "space_group": "Ia-3", "property": "thermal expansion", "method": {"name": "the quasi-harmonic approximation to first order (Grüneisen's relation), by finite displacements in r²SCAN", "program": "The DFT code for the forces and stresses, with our own scripts for the phonons and their sums", "known_error": "In our test of r²SCAN on 31 insulators without moments, mostly simple and all bonded in three dimensions, the mean coefficient near 300 K was typically 9% from the measured one, and nine in ten were within 20%."}, "notes": ["The phonons are frozen waves at one special wavevector, in a supercell of 80 atoms, with the crystal pulled and pushed by up to 0.8%.", "The modes and the stiffness are kept as at 0 K, so above 300 K a real crystal's coefficient usually rises further than these do.", "The full quasi-harmonic approximation, which lets the crystal soften as it swells and here, as a simplification, takes each frequency as a straight line in the strain, tends to overshoot in insulators.", "In our test, a finer set of wavevectors typically moved the Grüneisen parameter of a group of modes by under 0.1, but by up to 0.4, and its mean frequency by up to 6%.", "The listed modes are at the volume of 0 K, and their Grüneisen parameters are for pressure from all sides. A single mode's is less sure than a group's, above all at a low frequency.", "Left out are defects, melting and other changes of phase, and any anharmonicity beyond the modes' shift with strain.", "A mean coefficient is over the directions, and at one temperature unless a range is named. The bulk moduli are Reuss's bound. Those at 0 and 300 K are the static lattice's at those temperatures' volumes, so they have only the softening that comes from swelling. The modes are grouped by frequency, and their Grüneisen parameters are weighted by heat capacity. Those, the thermal pressures and any compliances are at the volume of 0 K with zero-point motion, and the mean coefficient is the thermal pressure over three times the modulus there.", "The remaining notes are on the crystal's structure and ground state.", "The gap in r²SCAN is typically 20 to 30% too narrow, by our tests."], "structure": {"cell": {"a": 10.032}, "sites": [["Y", "8a", 0, 0, 0], ["Sc", "24d", 0.2804, 0, 0.25], ["O", "48e", 0.1022, 0.1484, 0.6318]], "relaxed_in": "r²SCAN", "starting_structure": "an ordered model of a disordered alloy, made by putting other elements into a structure from the Materials Project or the Crystallography Open Database and relaxing it with the learned potential PET-OMat"}, "values": {"mean_linear_expansion_at_300_K_1e-6_per_K": 7.1, "mean_linear_expansion_by_temperature_1e-6_per_K": {"100 K": 1.9, "200 K": 5.4, "300 K": 7.1, "400 K": 7.9, "500 K": 8.3, "700 K": 8.7, "1000 K": 9.0, "1300 K": 9.1}, "mean_linear_expansion_from_300_to_1000_K_1e-6_per_K": 8.5, "fully_quasi_harmonic_expansion_at_300_K_1e-6_per_K": 7.3, "mean_gruneisen_parameter_at_300_K": 1.43, "mean_frequency_by_third_of_the_modes_cm-1": {"lowest": 194, "middle": 346, "highest": 525}, "gruneisen_parameter_by_third_of_the_modes": {"lowest": 1.1, "middle": 1.8, "highest": 1.4}, "part_of_mean_expansion_by_third_of_the_modes_1e-6_per_K": {"lowest": 2.2, "middle": 3.0, "highest": 1.8}, "thermal_pressure_at_300_K_MPa_per_K": 3.6, "zero_point_swelling_percent_of_volume": 0.73, "volume_at_300_K_Å3_per_atom": 12.75, "density_at_300_K_g_per_cm3": 4.16, "static_bulk_modulus_GPa": 175, "bulk_modulus_at_0_K_GPa": 171, "bulk_modulus_at_300_K_GPa": 169, "heat_capacity_at_constant_pressure_at_300_K_J_per_K_mol_atoms": 19.6, "specific_heat_at_300_K_J_per_g_K": 0.612, "calculated_wavevectors": [{"at": "H", "modes_as_cm-1_and_gruneisen_parameter": [[103, -1.1], [103, -1.1], [103, -1.1], [114, 1.0], [126, 0.5], [126, 0.5], [128, 0.3], [128, 0.3], [128, 0.3], [147, 0.2], [156, 1.3], [156, 1.3], [156, 1.3], [164, 1.4], [164, 1.4], [174, 1.21], [174, 1.21], [180, 1.34], [180, 1.34], [180, 1.34], [198, 0.38], [198, 0.38], [198, 0.38], [223, 1.59], [241, 3.2], [244, 1.87], [244, 1.87], [244, 1.87], [250, 1.87], [250, 1.87], [250, 1.87], [254, 1.97], [254, 1.97], [257, 1.27], [257, 1.27], [257, 1.27], [258, 1.7], [258, 1.7], [258, 1.7], [281, 2.68], [281, 2.68], [281, 2.68], [290, 2.09], [290, 2.09], [293, 1.61], [293, 1.61], [293, 1.61], [300, 1.18], [315, 2.51], [315, 2.51], [315, 2.51], [325, 1.92], [325, 1.92], [326, 2.0], [326, 2.0], [326, 2.0], [336, 2.0], [339, 0.83], [339, 0.83], [339, 0.83], [347, 1.75], [347, 1.75], [347, 1.75], [373, 2.04], [373, 1.73], [373, 1.73], [378, 1.79], [378, 1.79], [379, 1.35], [379, 1.35], [379, 1.35], [384, 2.2], [389, 1.43], [389, 1.43], [389, 1.43], [398, 2.02], [398, 2.02], [398, 2.02], [400, 1.69], [400, 1.69], [409, 1.68], [409, 1.68], [409, 1.68], [425, 2.12], [425, 2.12], [425, 2.12], [439, 1.4], [439, 1.4], [439, 1.4], [455, 1.82], [463, 0.84], [463, 0.84], [463, 0.84], [483, 1.54], [483, 1.54], [502, 1.77], [502, 1.77], [506, 1.45], [506, 1.45], [506, 1.45], [507, 1.72], [507, 1.72], [507, 1.72], [515, 0.73], [550, 1.12], [550, 1.12], [550, 1.12], [589, 1.24], [593, 1.32], [593, 1.32], [593, 1.32], [606, 1.36], [606, 1.36], [606, 1.36], [642, 1.19], [642, 1.19], [642, 1.19], [678, 1.25], [678, 1.25], [678, 1.25]]}]}, "ground_state": {"method": "r²SCAN", "program": "dft", "energy_above_hull_meV_per_atom": 33, "magnetic_order": "none"}, "notes_on_the_results": {"notes": ["The wavevectors were chosen by the learned potentials PET-OMAD and PET-MAD, which give 7.6 and 7.4 × 10⁻⁶/K for the mean coefficient, on structures that the potentials relaxed and DFT didn't. In our tests on smaller cells such a set typically missed a denser one's mean coefficient by 1%, and one time in ten by 4%.", "Modes with a negative Grüneisen parameter cancel 2% of what the rest adds to the mean coefficient.", "In DFT the crystal has no imaginary mode at the wavevectors that were calculated for these numbers, near the volume that zero-point motion gives it. It is stable throughout the zone in the learned potentials PET-OMAD, PET-MAD and PET-OMat, on structures that the potentials relaxed and DFT didn't.", "A separate calculation of its harmonic spectrum, by frozen waves, found no imaginary mode at its own wavevectors."]}, "run_times": {"this_property": ["The learned potential PET-OMAD, relaxation, and quasi-harmonic phonons in supercells (40-atom unit cell): 2.0 min on 16 vCPUs (AMD EPYC).", "The learned potential PET-MAD, relaxation, and quasi-harmonic phonons in supercells (40-atom unit cell): 3.4 min on 16 vCPUs (AMD EPYC).", "The learned potential PET-OMat, relaxation, and quasi-harmonic phonons in supercells (40-atom unit cell): 2.1 min on 16 vCPUs (Intel Xeon).", "r²SCAN single point, 14 runs (40 atoms, 4×4×4 k-mesh): 19 to 29 s each on 4 vCPUs (AMD EPYC), summing to 5.8 min.", "r²SCAN single point, 12 runs (80 atoms, 12 k-points): 31 to 60 s each on 16 vCPUs (AMD EPYC), summing to 8.5 min.", "Together these used 4.7 vCPU-hours."]}}